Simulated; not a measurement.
{"formula": "Ba2PtGaO6", "space_group": "R-3m", "property": "magnetic moments under pressure", "method": {"name": "r²SCAN, from cells of slightly less and more volume with the shape and atoms relaxed, at 0 K", "program": "dft", "known_error": "In our tests of r²SCAN on three strongly magnetic metals, the net moment's fall with pressure was within 12% of the measured one in two of them, but three times too small in YFe₂, and in 29 crystals whose d ln m/d ln V was 1 or more, another meta-GGA found no magnetic order in half, and typically differed by a factor of two in the rest."}, "notes": ["The values leave out spin–orbit coupling.", "The remaining notes are on the crystal's structure and ground state.", "Without a U, r²SCAN can turn an insulating oxide or halide with moments into a metal.", "The magnetic orders were compared without spin–orbit coupling, which is strong on Pt, and can change which is lowest.", "r²SCAN can give a metal moments that are too large, or that the real one lacks, and can choose the wrong order."], "caution": "Some of these results are doubtful; see the notes after them.", "structure": {"cell": {"a": 5.738, "c": 28.661}, "sites": [["Ba", "6c", 0, 0, 0.1273], ["Ba", "6c", 0, 0, 0.2864], ["Pt", "3a", 0, 0, 0], ["Pt", "3b", 0, 0, 0.5], ["Ga", "6c", 0, 0, 0.4069], ["O", "18h", 0.1519, 0.8481, 0.4552], ["O", "18h", 0.1639, 0.8361, 0.04]], "relaxed_in": "r²SCAN", "starting_structure": "a calculated one from the Alexandria database"}, "values": {"log_moment_slope_with_log_volume": 0.09, "hydrostatic_bulk_modulus_GPa": 127}, "ground_state": {"method": "r²SCAN", "program": "dft", "energy_above_hull_meV_per_atom": 40, "magnetic_order": "ferromagnetic"}, "notes_on_the_results": {"notes": ["With 2% less and more volume (steps of 0.02 in ln V), and the shape and atoms relaxed, in the same magnetic order, the pressure changes by +2.67 and −2.42 GPa, which is a bulk modulus of 127 GPa. Each 1% of volume changes a by 0.36% and c by 0.29%.", "The integral of the spin density's size, which is 0.11 μB per atom, changes by −0.18% when squeezed and by +0.18% when stretched, so d ln m/d ln V is 0.09. The net moment doesn't change.", "Its elastic constants didn't settle whether the structure is mechanically stable, and these results are for it with its symmetry kept.", "The remaining notes are on the crystal's structure and ground state.", "The Pt ions lie on a symmetry axis and, by a rough count from the net moment, may have their d level partly filled. Uniform strains that split it led to no clearly lower state, but no run started from a Jahn–Teller distortion that alternates from ion to ion. So r²SCAN could have missed a gap that needs such a distortion, or an order of the orbitals or charges."]}, "run_times": {"this_property": ["r²SCAN relaxation in a fixed cell, 5 runs (20 atoms, 392 k-points, spin-polarised): from 30 s (2 steps) to 59 s (5 steps) on 16 vCPUs (AMD EPYC), summing to 3.5 min."]}}